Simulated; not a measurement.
{"formula": "Rb2K3AgBr6", "space_group": "C2/m", "property": "Bader charges", "method": {"name": "r²SCAN+rVV10, with Bader's analysis of the density", "program": "our DFT code", "known_error": "In our tests on over 100 crystals, our DFT code's and VASP's mean charges of an element differed by 0.01 e in the median, and by about 0.3 e at most, in perchlorates, where our DFT code's match a calculation with all the electrons."}, "notes": ["A Bader charge is not an oxidation state: in a salt it's usually smaller, and in an alloy it also counts how the atoms share the space.", "Our own script averages the atoms' charges, and gives any maximum of the density on a bond between two like atoms of a non-metal or metalloid to those atoms.", "The remaining notes are on the crystal's structure and ground state.", "r²SCAN+rVV10 puts Cu's and Ag's filled d levels too high, so such a compound's gap is typically 1 to 2 eV too narrow, and can close."], "structure": {"cell": {"a": 8.012, "b": 13.866, "c": 7.906, "beta": 109.48}, "sites": [["Rb", "4g", 0, 0.1672, 0], ["K", "2c", 0, 0, 0.5], ["K", "4h", 0, 0.3295, 0.5], ["Ag", "2b", 0, 0.5, 0], ["Br", "4i", 0.291, 0, 0.2292], ["Br", "8j", 0.2599, 0.155, 0.7488]], "relaxed_in": "r²SCAN+rVV10", "starting_structure": "a calculated one from the Alexandria database"}, "values": {"mean_charges_e": {"Rb": 0.83, "K": 0.84, "Ag": 0.55, "Br": -0.78}, "mean_basin_volumes_Å3": {"Rb": 28.2, "K": 22.2, "Ag": 23.0, "Br": 44.5}}, "ground_state": {"method": "r²SCAN+rVV10", "program": "our DFT code", "energy_above_hull_meV_per_atom": 46, "magnetic_order": "none"}, "run_times": {"this_property": ["Our DFT code, r²SCAN+rVV10 single point with Bader charges (12 atoms, 96 k-points): 28 s on 16 vCPUs (Intel Xeon)."]}}